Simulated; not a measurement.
{"formula": "C20H28MnNa2O26", "space_group": "C2/m", "property": "magnetic ordering temperature, exchange couplings and magnons", "method": {"name": "r²SCAN+U+rVV10 (U = 1.7 eV on Mn) fit to collinear orders' energies, with a classical Monte Carlo", "program": "The DFT code and UppASD 6.0.2", "known_error": "On oxides and fluorides with a U it was mostly too low, and came within a quarter of the measured ordering temperature for 7 of 9 in our first test but only 1 of 11 in a second, where it gave 0.1 to 2 times the measured one, and it was far too high for a ferromagnetic iodide."}, "notes": ["These values belong to the calculated collinear order, which may well not be the real one, and another order would have others.", "The couplings are from the energies of collinear orders, with the relaxed crystal held. 10 runs were made, in cells of up to 154 atoms. The k-meshes have 8 to 12 points.", "The remaining notes are on the crystal's structure and ground state.", "In our tests on oxides of divalent Mn or Ni, the gap in r²SCAN with a U was mostly too narrow, by up to 1.8 eV.", "r²SCAN+U+rVV10 can choose the wrong magnetic order, or give one to a crystal that really has none."], "caution": "The crystal's structure or ground state is in some doubt; see the notes after the results.", "structure": {"cell": {"a": 7.016, "b": 20.212, "c": 10.334, "beta": 102.4}, "sites": [["Na", "4i", 0.3172, 0, 0.3289], ["Mn", "2a", 0, 0, 0], ["H", "4h", 0, 0.1254, 0.5], ["H", "4h", 0, 0.3663, 0.5], ["H", "8j", 0.09, 0.1342, 0.0592], ["H", "8j", 0.0876, 0.3718, 0.0609], ["H", "8j", 0.1027, 0.039, 0.7686], ["H", "8j", 0.1178, 0.461, 0.933], ["H", "8j", 0.2298, 0.2491, 0.1577], ["H", "8j", 0.2233, 0.4617, 0.401], ["C", "4h", 0, 0.1788, 0.5], ["C", "4h", 0, 0.3128, 0.5], ["C", "8j", 0.1001, 0.2108, 0.6136], ["C", "8j", 0.0997, 0.2808, 0.6137], ["C", "8j", 0.1986, 0.1643, 0.7227], ["C", "8j", 0.1971, 0.3283, 0.7211], ["O", "4g", 0, 0.1051, 0], ["O", "4g", 0, 0.4013, 0], ["O", "4i", 0.0349, 0, 0.7929], ["O", "4i", 0.3149, 0, 0.094], ["O", "4i", 0.3284, 0, 0.5611], ["O", "8j", 0.2018, 0.1042, 0.6972], ["O", "8j", 0.2031, 0.3874, 0.6968], ["O", "8j", 0.2271, 0.1947, 0.1614], ["O", "8j", 0.226, 0.3125, 0.163]], "relaxed_in": "r²SCAN+U+rVV10 (U = 1.7 eV on Mn)", "starting_structure": "a measured one from the Crystallography Open Database"}, "values": {"curie_temperature_K": null}, "ground_state": {"method": "r²SCAN+U+rVV10", "program": "dft", "energy_above_hull_meV_per_atom": 91, "magnetic_order": "ferromagnetic", "kind_of_order_is_decided_in_this_method": false}, "notes_on_the_results": {"notes": ["They are fitted to E = −Σ J e·e over pairs of unit vectors, so a positive J favours parallel spins. There are 3 couplings, out to 10.7 Å, which take in those of longer bonds. Of the couplings, 1 is too small to tell from none, and taken as none. The fit misses the energies by 0.00 meV per spin, where those energies span 0.01 meV per spin. The spins are Mn 5.0 μB, by the orders' net moments.", "No coupling reaches 0.01 meV, so its spins are as good as free, and there are no values.", "The remaining notes are on the crystal's structure and ground state.", "Its volume ends 6% smaller than in the measured structure from which it began. The calculation leaves out thermal and zero-point expansion.", "The magnetic order is undecided, since the lowest states are too close to rank with confidence. The spins lie 7.0 Å or more apart and hardly couple, so they would be paramagnetic at all but the lowest temperatures."]}, "run_times": {"this_property": ["r²SCAN+U+rVV10 single point, 10 runs (154 atoms, spin-polarised): from 19 s (8 k-points) to 41 s (12 k-points) on 16 vCPUs (AMD EPYC), summing to 5.1 min."]}}